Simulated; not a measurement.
{"material": "amorphous Ge₂₉Sb₂₀Te₅₁", "nominal_atomic_percent": {"Ge": 29.0, "Sb": 20.0, "Te": 51.0}, "how_its_cells_were_made": "A learned potential (a NEP) cooled 6 melts of about 100 atoms (starting temperature 1200 K) at 0.7 to 6.3 K/ps, under 0.3 GPa, and another, PET-MAD, annealed them. VASP, in r²SCAN+rVV10 without spin, then relaxed each glass's atoms and volume at 0 K. The melts were cooled under a load, which was chosen to bring six trial glasses near their measured densities. So fast a quench leaves more disorder than a real glass has, and the composition may really crystallise or unmix.", "remarks": ["Some of these results are doubtful; see the notes after them."], "cell": "Number 5 of 5. One cell's values scatter about the glass's.", "atoms_in_the_cell": {"Ge": 29, "Sb": 20, "Te": 51}, "structure": {"method": "A learned potential's quench, last relaxed in r²SCAN+rVV10 by our DFT code.", "cubic_cell_side_angstrom": 14.73, "positions_angstrom": {"Ge": [[1.2, 8.46, 7.05], [10.56, 13.99, 10.22], [8.35, 10.56, 12.06], [0.07, 2.95, 11.9], [0.84, 10.8, 2.31], [6.73, 8.21, 1.59], [11.53, 5.43, 12.38], [10.2, 8.94, 4.46], [2.73, 6.85, 1.59], [7.85, 7.24, 12.67], [0.17, 4.85, 8.04], [8.43, 11.93, 6.04], [3.95, 5.43, 5.46], [10.42, 6.97, 0.92], [11.44, 1.24, 4.61], [2.47, 14.61, 4.62], [0.69, 1.29, 8.72], [6.98, 14.72, 10.68], [7.51, 1.01, 12.98], [3.46, 1.33, 11.38], [2.11, 2.2, 5.46], [12.39, 7.46, 8.93], [6.95, 7.25, 5.96], [4.87, 8.25, 9.16], [8.85, 7.02, 8.99], [2.03, 3.81, 3.57], [9.06, 6.8, 4.83], [2.78, 2.67, 0.27], [7.45, 13.76, 1.51]], "Sb": [[10.64, 4.88, 5.95], [4.01, 13.68, 6.66], [5.58, 1.93, 3.82], [9.79, 3.39, 2.21], [14.04, 4.99, 0.86], [3.25, 12.61, 13.94], [10.02, 12.95, 2.03], [3.99, 8.79, 13.2], [2.38, 3.17, 9.69], [10.32, 1.35, 8.43], [13.58, 10.58, 6.02], [13.96, 12.89, 12.12], [4.49, 10.98, 5.74], [0.32, 8.16, 11.8], [3.75, 0.19, 2.3], [10.19, 12.24, 13.86], [5.46, 12.65, 2.99], [8.12, 3.57, 11.15], [13.56, 13.36, 6.88], [13.07, 11.34, 3.24]], "Te": [[10.69, 3.76, 10.0], [7.91, 5.81, 2.7], [12.31, 12.07, 9.82], [4.68, 10.71, 0.88], [14.41, 9.35, 9.26], [6.25, 4.93, 6.83], [0.98, 6.17, 3.62], [4.88, 7.8, 4.5], [14.42, 2.27, 6.45], [12.83, 11.17, 14.06], [0.98, 8.8, 0.66], [3.9, 2.39, 7.42], [10.92, 9.86, 6.83], [10.79, 0.06, 12.74], [9.98, 8.54, 10.96], [3.21, 10.22, 8.22], [8.92, 9.04, 0.12], [4.51, 13.89, 10.38], [13.98, 5.75, 10.59], [2.92, 7.17, 11.12], [4.33, 4.17, 2.33], [6.73, 5.91, 10.39], [6.7, 14.13, 5.34], [1.71, 5.26, 14.12], [1.5, 0.78, 13.11], [9.06, 5.0, 13.75], [7.32, 9.05, 7.84], [8.28, 10.56, 3.65], [10.62, 13.59, 5.7], [7.46, 1.58, 8.59], [0.51, 2.36, 1.91], [12.22, 8.55, 2.89], [11.41, 0.72, 1.91], [6.77, 13.23, 13.77], [1.94, 10.31, 4.65], [1.36, 13.5, 8.44], [1.18, 13.09, 1.12], [12.75, 3.23, 13.66], [12.12, 4.48, 3.58], [13.37, 6.53, 6.53], [9.01, 2.61, 4.84], [2.55, 6.22, 7.79], [7.14, 1.66, 1.46], [5.53, 6.67, 14.32], [1.64, 11.27, 11.9], [5.22, 2.63, 12.79], [8.35, 12.54, 9.89], [14.65, 13.96, 4.23], [5.71, 9.94, 11.2], [12.64, 7.28, 14.03], [13.35, 1.36, 10.26]]}}, "density": {"method": "The volume that VASP's r²SCAN+rVV10 gave after the learned potential's quench.", "known_error": "It was about 4% under the measured density in 32 chalcogenide glasses and films.", "g_per_cm3": 5.74}, "thermal_conductivity": {"method": "Calculated by the harmonic theory of Allen and Feldman, in r²SCAN+rVV10 without spin, by our plane-wave PAW DFT code. That relaxed the cell's atoms again at its volume, to 0.003 eV/Å, and found its force constants by perturbation theory, at 300 eV and Γ. They were interpolated to 4×4×4 wavevectors. The long-ranged forces of the Born charges are left out in this cell, and the levels there are smeared by 0.05 eV. A mode's diffusivity sums its couplings to the others by the heat flux, and we gave that sum's delta function a Gaussian's standard deviation of 0.29 meV, which is four spacings of the lower half of the modes. The modes have Bose–Einstein statistics, and the structure is frozen at every temperature. Anharmonicity, the long free paths of sound waves, any electrons' heat and a film's interfaces are left out.", "known_error": "It usually reads low, and it failed its check on changes. For about 35 chalcogenide glasses and films at room temperature, it gave a median of about 0.75 of the measured value, and 0.6 to 1.15 for eight in ten. Most bulk selenides read about 0.7, as did Ge₂Sb₂Te₅, the best-measured film, while one laboratory's films and two Te-rich glasses mostly read high. It followed the changes among bulk Ge–Ga–Se glasses, but among like tellurides it did worse than assuming none. Other temperatures are unchecked, and many such glasses soften or crystallise below 600 K.", "at_300_k_w_per_m_k": 0.169, "along_x_y_and_z_at_300_k_w_per_m_k": [0.179, 0.168, 0.159], "by_temperature_w_per_m_k": {"100 K": 0.158, "150 K": 0.164, "200 K": 0.167, "250 K": 0.168, "300 K": 0.169, "400 K": 0.17, "500 K": 0.17, "600 K": 0.17}, "notes_on_the_results": {"cautions": ["Its response to a field was very uneven, or off by over 10% by the program's estimate, so it was run again without the field."]}}, "notes_on_the_results": {"remarks": ["2 of the 6 melts showed Bragg peaks at first, and ended amorphous only when cooled again, faster.", "1 of the 6 melts ended with crystallites or stacked layers, and is left out."]}, "run_times": ["r²SCAN+rVV10 relaxation, perturbation theory with a field and Allen–Feldman sums in our DFT code (100 atoms): 1,208 s on 16 vCPUs (AMD EPYC).", "r²SCAN+rVV10 relaxation, perturbation theory and Allen–Feldman sums in our DFT code (100 atoms): 1,083 s on 16 vCPUs (AMD EPYC)."]}